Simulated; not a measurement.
{"step": "acac* + HI* → Hacac* + I*", "abbreviations": {"Hacac": "acetylacetone (enol), C5H8O2", "acac": "acetylacetonate, C5H7O2"}, "face": "Mo(110)", "about": "Part of a network of reactions for the thermal atomic layer deposition of Mo on itself. The slab was cut from the crystal at rev-vdW-DF2's lattice (a = 3.149 Å), and is 6.7 Å thick, with its lowest 50% of atoms held. In rev-vdW-DF2's tests of this slab with Cl, CO and an adatom, a finer k-mesh than the energies' moved an energy of adsorption by up to 0.03 eV (1.5%), a wider cell (where the site was the same) by 0.02 eV (0.8%), and more held layers by 0.02 eV (0.9%), where the percentages are of those energies' mean size. ", "method": "Plane-wave PAW DFT in our DFT code. rev-vdW-DF2 made the structures and vibrations, from starts that learned potentials proposed, and r²SCAN+rVV10, optB88-vdW and RPBE are single points on those structures. optB88-vdW is close kin to rev-vdW-DF2, so their agreement shows little, and RPBE has no dispersion, so it binds large fragments too weakly. A star marks what is adsorbed. Each fragment is alone in its cell on a clean face, where a film that grows is crowded and rough. Energies are electronic, with no zero-point energy unless they say so. The slab is Mo64, with its lowest 32 atoms held, in a cell of 1.12 nm² by 25 Å, with a dipole correction. Its k-mesh is 2×2 shifted for structures and 3×3 for energies, which are extrapolated from a Gaussian smearing of 0.2 eV. Each energy had a search for lower electronic states. rev-vdW-DF2's also tested for a magnet, and the other methods have spin only where it found one. Wavenumbers are with the slab held still, so by the reduced mass the stretch of a bond to one of its atoms is too low, by up to about half where that atom is much the lighter. Reactants and products are each at their lowest found, and apart, from runs that aren't among those timed here. Atoms count as bonded within 1.22 times the sum of their covalent radii plus 0.1 Å, and hollows of different stacking aren't told apart.", "search": "The learned potential PET-MAD began 18 scans and 40 guesses with the bonds half made, and refined the lowest, which it also tried at 24 other places. Another learned potential climbed from 32 copies of the lowest tops. DFT tried 2 of the lowest paths, and a lower one may exist. Moves between sites and conformers are taken to be faster than the step. One calculator jumped between all these structures, which is the likely cause of any warning on its trajectory's energy.", "known_errors": ["Against 15 barriers of small molecules on Ru, Rh, Ir and NiAl, derived from measurements (three are those of functionals that match molecular beams, one of them RPBE), the mean absolute error was 0.41 eV (46% of the mean size) in rev-vdW-DF2, 0.50 (55%) in r²SCAN+rVV10, 0.35 (39%) in optB88-vdW and 0.16 (18%) in RPBE. On average rev-vdW-DF2 put the 7 from the gas 0.56 eV (77%) too low, the 5 splittings on the surface 0.29 eV (31%) too low and the 3 recombinations 0.28 eV (22%) too high. In rev-vdW-DF2, 29 differences between them of over 0.2 eV (0.87 on average) were 58% off, and 86% had the right sign. So rev-vdW-DF2 missed our pass mark (0.2 eV and 25%, with differences under 50% off and 85% right in sign). RPBE met it. Trends between faces are barely tested. No measured case had a halogen, a precursor or a large ligand, or was on Mo or a silicide.", "A random 162 steps were searched again on PET-MAD alone, about three times as hard and from another seed. In rev-vdW-DF2 its top was over 0.1 eV lower (about 14% of a typical barrier) in 24, and that much higher in 11. Only 10 of the lower ones were converged saddles that lead to the products, and those were at most 0.5 eV lower.", "As a test of the program alone, VASP made r²SCAN+rVV10 single points on the same structures for 1099 steps of smaller fragments without spin. Its barriers differed from our DFT code's by a mean 0.004 eV (0.6% of their mean size), and by at most 0.03."], "outcome": "The top is a saddle that was converged on DFT's forces, with a negative curvature along its mode. DFT relaxations from its two sides gave the structures before and after it. Those could stop at 0.05 eV/Å, so either may be a shelf and no true minimum.", "top_above_the_reactants_eV": {"rev-vdW-DF2": 0.07, "r²SCAN+rVV10": 0.09, "optB88-vdW": 0.06, "RPBE": 0.18, "range": "0.12 eV, of values near zero (0.03 eV without RPBE)"}, "reaction_energy_eV": {"rev-vdW-DF2": -1.21, "r²SCAN+rVV10": -1.38, "optB88-vdW": -1.08, "RPBE": -1.11, "range": "0.30 eV, 25% of their mean size (0.30 eV without RPBE)", "signs": "agree"}, "rates": {"about": "By transition-state theory, at kT/h over the highest in free energy of the top and the two sides, with no tunnelling, diffusion or count of equivalent paths. Where two fragments meet, a constant is per site, and is to be multiplied by both coverages. The adsorbate's atoms vibrate harmonically on a rigid slab, with imaginary modes and those under 50 cm⁻¹ raised to that, which understates the entropy of what is loosely bound.", "°C": [200, 300, 400], "forward": {"rev-vdW-DF2_zero_point_change_to_the_top_eV": -0.01, "rev-vdW-DF2_prefactor_over_the_top_at_300_°C_per_s": "1.5e+12", "log10_rate_constant_per_s": {"rev-vdW-DF2": [11.5, 11.7, 11.7], "r²SCAN+rVV10": [11.4, 11.5, 11.6], "optB88-vdW": [11.6, 11.7, 11.8], "RPBE": [10.4, 10.7, 10.9], "range": [1.2, 1.0, 0.9], "range_without_RPBE": [0.2, 0.2, 0.2]}}, "backward": {"rev-vdW-DF2_zero_point_change_to_the_top_eV": -0.13, "rev-vdW-DF2_prefactor_over_the_top_at_300_°C_per_s": "1.3e+13", "log10_rate_constant_per_s": {"rev-vdW-DF2": [0.8, 3.0, 4.6], "r²SCAN+rVV10": [-1.2, 1.4, 3.2], "optB88-vdW": [2.2, 4.2, 5.6], "RPBE": [0.7, 2.9, 4.5], "range": [3.4, 2.8, 2.4], "range_without_RPBE": [3.4, 2.8, 2.4]}}}, "in_rev-vdW-DF2": {"apart": {"acac*": "C to 1 Mo (×2); O to 2 Mo (×2); C to 2 Mo", "HI*": "I to 2 Mo", "Hacac*": "H to 1 Mo (×2); C to 2 Mo (×2); O to 1 Mo (×2); C to 1 Mo (×2)", "I*": "I to 3 Mo"}, "along_the_path": {"before": {"eV_against_the_top_on_the_structures_mesh": -0.08, "parting_I15–H16_Å": 1.73, "forming_O6–H16_Å": 2.86, "bonded": "C to 1 Mo (×2); O to 2 Mo (×2); C to 2 Mo; I to 2 Mo"}, "top": {"eV_against_the_top_on_the_structures_mesh": 0.0, "parting_I15–H16_Å": 1.74, "forming_O6–H16_Å": 1.82, "bonded": "C to 1 Mo (×2); O to 2 Mo (×2); C to 2 Mo; I to 2 Mo"}, "after": {"eV_against_the_top_on_the_structures_mesh": -1.16, "parting_I15–H16_Å": 4.15, "forming_O6–H16_Å": 0.99, "bonded": "C to 1 Mo (×2); O to 2 Mo (×2); C to 2 Mo; I to 3 Mo"}}, "at_the_top": {"bonds_to_the_slab_Å": {"C5–Mo(s)": [2.23], "O6–Mo(s)": [2.16, 2.23], "C7–Mo(s)": [2.44, 2.62], "C9–Mo(s)": [2.23], "O14–Mo(s)": [2.09, 2.15], "I15–Mo(s)": [2.81, 2.98]}, "own_bonds_Å": {"C1–C5": 1.51, "C5–O6": 1.42, "C5–C7": 1.46, "C7–C9": 1.46, "C9–C10": 1.51, "C9–O14": 1.42, "I15–H16": 1.74}, "bader_charge_e": -1.71, "bader_charges_e": {"C1": 0.03, "C5": 0.27, "O6": -1.08, "C7": -0.22, "C9": 0.27, "C10": 0.04, "O14": -1.08, "I15": -0.06}, "work_function_eV": {"clean": 4.84, "with_it": 3.93}, "d_band_centre_of_the_bonded_atoms_when_clean_eV": -0.21, "largest_move_of_a_slab_atom_Å": 0.19, "wavenumbers_cm-1": "167i 51 91 98 111 137 142 190 204 224 239 254 277 340 354 387 414 473 495 533 549 642 761 785 844 908 978 1001 1011 1043 1111 1175 1213 1343 1346 1368 1401 1413 1427 1428 1457 2869 2897 2915 2974 3014 3021 3046", "structure_Å": "C1 0.00 0.00 3.08; H2 0.99 0.43 3.26; H3 0.14 -1.04 2.73; H4 -0.55 -0.04 4.05; C5 -0.78 0.82 2.08; O6 -2.02 0.20 1.74; C7 -0.72 2.27 2.20; H8 0.14 2.60 2.77; C9 -1.78 3.28 2.12; C10 -1.92 4.25 3.27; H11 -0.94 4.70 3.51; H12 -2.61 5.06 3.01; H13 -2.30 3.73 4.17; O14 -3.02 2.81 1.65; I15 -4.12 -2.22 2.56; H16 -2.86 -1.05 2.77; Mo(s) 0.05 1.35 0.07; Mo(s) -1.81 -1.18 0.01; Mo(s) -2.94 1.30 0.13; Mo(s) -0.93 3.88 0.15; Mo(s) -3.80 3.92 0.05; Mo(s) -3.63 -3.79 0.07; Mo(s) -4.71 -1.23 0.00"}}, "run_times": ["a search for a fragment's poses with the learned potential PET-MAD (78 atoms): 372 s on 16 vCPUs (AMD EPYC).", "a search for a step's saddles with the learned potential PET-MAD (80 atoms): 437 s on 16 vCPUs (AMD EPYC).", "rev-vdW-DF2 search for a saddle and its ends in our DFT code, with the learned potential PET-MAD choosing the steps, 2 runs (80 atoms): 592 to 789 s each on 16 vCPUs (AMD EPYC, Intel Xeon).", "rev-vdW-DF2 relaxation of a slab in our DFT code (64 atoms): 29 s on 16 vCPUs (AMD EPYC).", "rev-vdW-DF2 single point on a slab in our DFT code, with a search for lower electronic states, 3 runs (64 to 80 atoms): 20 to 360 s each on 16 vCPUs (AMD EPYC).", "r²SCAN+rVV10 single point on a slab in our DFT code, with a search for lower electronic states, 2 runs (64 to 80 atoms): 166 to 175 s each on 16 vCPUs (AMD EPYC).", "optB88-vdW single point on a slab in our DFT code, with a search for lower electronic states, 2 runs (64 to 80 atoms): 41 to 88 s each on 16 vCPUs (AMD EPYC, Intel Xeon).", "RPBE single point on a slab in our DFT code, with a search for lower electronic states, 2 runs (64 to 80 atoms): 45 to 175 s each on 16 vCPUs (AMD EPYC, Intel Xeon).", "searches for saddles and their ends with a learned potential, and not DFT (80 atoms): 8 s on one shared H100.", "rev-vdW-DF2 force constants of an adsorbate by finite differences in our DFT code, 3 runs (80 atoms): 490 to 967 s each on 16 vCPUs (AMD EPYC, Intel Xeon)."]}